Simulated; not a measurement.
{"formula": "BiCu2F8", "space_group": "I222", "property": "magnetic ground state among collinear orders", "method": {"name": "r²SCAN+U (U = 3 eV on Cu)", "program": "dft", "known_error": "It can choose the wrong order, or give one to a crystal that really has none, and on three antiferromagnets of divalent Cu in our tests, r²SCAN with a U made the strongest coupling 1.3 to 1.9 times the measured one. Its competing phases and elements may have used one too. Put on one zero, their energies agreed within 0.13 meV per atom in nine of ten, but about one magnetic run in fifty ended in another state."}, "notes": ["The moments are spins alone, and a site's is that within a sphere whose radius is about 0.4 of its atom's shortest bond.", "A label such as F1 counts that element's sites, in the structure's order.", "The values with spin–orbit coupling rest on a further run, with no atom moved and the spins started along c. All the others leave it out."], "caution": "Some of these results are doubtful; see the notes after them.", "structure": {"cell": {"a": 5.115, "b": 5.454, "c": 10.326}, "sites": [["Bi", "2a", 0, 0, 0], ["Cu", "4j", 0, 0.5, 0.2235], ["F", "8k", 0.1875, 0.317, 0.9014], ["F", "8k", 0.2198, 0.3525, 0.6506]], "relaxed_in": "r²SCAN+U (U = 3 eV on Cu)", "starting_structure": "a calculated one from the Alexandria database"}, "values": {"magnetic_order": "ferromagnetic", "kind_of_order_is_decided_in_this_method": false, "net_moment_μB_per_formula_unit": 1.08, "magnetisation_T": 0.087, "site_moments_μB": {"Bi": -0.13, "Cu": 0.76, "F1": -0.04}, "with_spin_orbit": {"sizes_of_spin_moments_μB": {"Cu": 0.75}, "net_spin_moment_μB_per_formula_unit": 1.04}, "without_it_on_the_same_k_points": {"sizes_of_spin_moments_μB": {"Cu": 0.76}, "net_spin_moment_μB_per_formula_unit": 1.05}, "list_of_orders": [{"order": "parallel spins", "energy_meV_per_magnetic_atom": 0}, {"order": "spins opposed in half of the Cu–Cu pairs at 3.82 Å and half at 5.10 Å", "energy_meV_per_magnetic_atom": 11.3}, {"order": "spins opposed in 1/4 of the Cu–Cu pairs at 3.82 Å and none at 5.10 Å", "energy_meV_per_magnetic_atom": 13.5}, {"order": "spins opposed in all of the Cu–Cu pairs at 3.82 Å and none at 5.10 Å", "energy_meV_per_magnetic_atom": 23}]}, "ground_state": {"method": "r²SCAN+U", "program": "dft", "energy_above_hull_meV_per_atom": 61}, "notes_on_the_results": {"notes": ["By their coarse meshes of k-points, the list's energies can be several meV off.", "The polarisation is averaged over about 0.1 eV, and is negative since it favours the minority spin.", "The crystal's relaxation began in space group I422 with 11 atoms in the primitive cell, and didn't keep that symmetry.", "The magnetic order is undecided, since the lowest states are too close to rank with confidence. One of them has opposed spins and no net moment, and the values are for another.", "This is the lowest state found from ten collinear starts. The list's distances and energies, per Cu, are from rougher runs with fewer k-points, on the structure to which parallel spins first relaxed. With the two compared states relaxed and with the full k-points, the best other state lies 1.4 meV per Cu higher. The best other state turns over less often than the simplest orders do, as with two layers up and two down. Against parallel spins, one of the simplest lies at +31 meV per Cu with the full k-points, and any that had only a rougher run may lie lower. The list leaves out further states, from +27 up.", "Parallel spins gain 8.0 meV per Cu by a distortion that changes the crystal's symmetry, to which an opposed order led, and the comparison allows for that.", "The electrons with a U may settle in several states, and this is the lowest that a search found in this cell.", "The minority spin has a gap of 2.39 eV, with the Fermi level within 0.05 eV of its lower edge.", "The crystal comes out as a metal with its U, which suits insulators: a U favours moments, and an order of charges or orbitals that would open a gap can be missed."]}}